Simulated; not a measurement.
{"formula": "Pt3RhTe8", "space_group": "C2/m", "property": "one free layer's structure and bands, and the energy to peel it off the crystal", "method": {"name": "r²SCAN+rVV10", "program": "dft", "known_error": "In our tests its exfoliation energies lay within the wide scatter of measurements for three crystals and 35% under the one measurement for a fourth, and of gapless layers only graphene has been compared, whose work function it put 0.3 eV too low."}, "notes": ["Energies are for each Å² that the layer has in the crystal.", "The layer's values leave out spin–orbit coupling.", "The shortest contact between the crystal's layers is Te–Te.", "The layer was relaxed with about 14 Å of vacuum between its images, keeping its symmetry, and wasn't tested for distortions or unstable vibrations. Its cell is converged to about 0.3% by its stress, with any steps made between relaxations in fixed cells.", "The space group and the ground state are the bulk crystal's, as are the sizes of the errors in the later notes, though their warnings about the method hold for the layer too."], "caution": "Some of these results are doubtful; see the notes after them.", "values": {"exfoliation_energy_meV_per_Å2": 35.7, "exfoliation_energy_meV_per_atom": 167, "exfoliation_energy_from_a_better_stacking_meV_per_Å2": 36.0, "layer_band_gap_eV": 0.0, "layer_states_at_fermi_level_per_eV_per_atom": 0.24, "layer_work_function_eV": 5.05, "layer_magnetic_order": "none", "layer_thickness_between_outermost_nuclei_Å": 2.89, "layer_strain_when_freed_percent": -3.1, "layer_spacing_in_the_crystal_Å": 5.31, "shortest_contact_between_layers_Å": 3.47}, "structure": {"free_layer": {"layer_group_in_its_standard_setting": "p-3m1", "cell": {"a": 7.796, "b": 7.796, "gamma": 120.0}, "columns": ["element", "x", "y", "height_Å"], "atoms": [["Pt", 0.0, 0.5, 0.0], ["Pt", 0.5, 0.0, 0.0], ["Pt", 0.5, 0.5, 0.0], ["Rh", 0.0, 0.0, 0.0], ["Te", 0.3293, 0.1647, -1.444], ["Te", 0.8353, 0.1647, -1.444], ["Te", 0.8353, 0.6707, -1.444], ["Te", 0.3333, 0.6667, -1.431], ["Te", 0.6667, 0.3333, 1.431], ["Te", 0.1647, 0.3293, 1.444], ["Te", 0.1647, 0.8353, 1.444], ["Te", 0.6707, 0.8353, 1.444]], "relaxed_in": "r²SCAN+rVV10"}, "bulk_crystal": {"cell": {"a": 10.612, "b": 8.046, "c": 8.759, "beta": 127.3}, "sites": [["Pt", "2a", 0, 0, 0], ["Pt", "4f", 0.25, 0.25, 0.5], ["Rh", "2b", 0, 0.5, 0], ["Te", "4i", 0.2086, 0, 0.6715], ["Te", "4i", 0.2932, 0, 0.3334], ["Te", "8j", 0.0451, 0.2538, 0.836]], "relaxed_in": "r²SCAN+rVV10", "starting_structure": "a guess, made by putting other elements into another crystal's structure, and relaxing or resizing it with learned potentials"}}, "ground_state": {"method": "r²SCAN+rVV10", "program": "dft", "energy_above_hull_meV_per_atom": 0, "magnetic_order": "none"}, "notes_on_the_results": {"notes": ["By an estimate from runs of rigid layers, the crystal would gain 0.2 meV/Å² by sliding its layers to another stacking."]}, "run_times": {"this_property": ["r²SCAN+rVV10 single point, 14 runs (12 atoms): from 12 s (49 k-points, cell with vacuum) to 62 s (637 k-points) on 16 vCPUs (AMD EPYC), summing to 8.7 min.", "r²SCAN+rVV10 single point (12 atoms, 49 k-points, cell with vacuum): 27 s on 4 vCPUs (AMD EPYC).", "r²SCAN+rVV10 relaxation in a fixed cell, 5 runs (12 atoms, 49 k-points, cell with vacuum): from 11 s to 17 s (both of those: 4 steps) on 16 vCPUs (AMD EPYC), summing to 70 s.", "r²SCAN+rVV10 single point with band energies (12 atoms, 49 k-points, bands at 51 k-points, cell with vacuum): 22 s on 16 vCPUs (AMD EPYC).", "Together these used 2.8 vCPU-hours."]}}